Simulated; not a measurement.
{"step": "Ge–Ge + H₂O → Ge–OH + H–Ge", "site": "one of the stack's own Ge–Ge bonds", "place": "0.0 Å into the Ge from interface 1, Ge(001) under GeO₂", "stack": "GeO₂ on Ge(001) (model 2)", "series": ["the reactions of one bond (at Ge2–Ge106, one of the stack's own Ge–Ge bonds) in a stack of GeO₂ on Ge(001) (model 2), by the reagent"], "model": "The clean cell has 192 atoms and is 11.4 × 11.4 Å in the plane. It repeats 18 Å of Ge and 10 Å of amorphous GeO₂, with no vacuum. In the plane the Ge has r²SCAN's lattice constant (a = 5.677 Å). The film is one small, fully bonded network of about 3.7 g/cm³, which stands in for the glass. The channel's atoms with one, two and three bonds to O number 3, 6 and 1 at interface 1, and 3, 3 and 4 at interface 2. The cell is one of 48 networks that were annealed by switching bonds under a model of springs, with four H atoms on chosen sorts of site. The learned potential PET-MAD relaxed the lowest, and r²SCAN chose among eight for a low energy, a clean gap, a small field in the channel and a usual density. The cell was aged until 47 anneals and pushes with PET-MAD proposed nothing that r²SCAN put 0.01 eV lower. r²SCAN then relaxed its atoms and its period. A real interface has many local structures, and this is only one.", "method": "Plane-wave PAW DFT in our DFT code, with waves that fade out about a cutoff of 510 eV and end at 561, the one k-point (¼, ¼, ¼) and 0.01 eV of Gaussian smearing. A model of springs sketched routes for this step, with its possible partners and the sides from which they meet. PET-MAD and another learned potential followed those, and proposed 8 routes. The meta-GGA r²SCAN took a single point at each one's top, and relaxed the ends of each, with all atoms free in a fixed lattice. It ran a climbing-image nudged elastic band of five inner images on 2 of them, and the one with about the lowest top is given, with a preference for the named bonds and for low ends. The screened hybrid HSE06 then relaxed that route's ends and band again. The values in the double range-separated hybrid HISS are single points on HSE06's structures. The values in r²SCAN+rVV10 and the GGA RPBE are single points on r²SCAN's structures. The periodic images of each stage's fitted dipole are removed by this study's own model of layered dielectrics. Every functional's start, top and end were solved with a search for lower electronic states. This is one step at one site of one model, and another mechanism can be lower. The energies have no vibrations, tunnelling or temperature.", "known_errors": "Against 10 measured activation energies of H₂'s reaction with dangling bonds and of the H's loss, with zero-point terms, HSE06 was 0.35 eV off on average (16% of their size). That missed our marks, but beat predicting no change between like cases. The others' mean misses were: HISS 0.36 eV (17%), r²SCAN 0.39 eV (18%). At the Si and Ge of a channel, its barriers counted from H₂ in the gas were on average 0.33 eV too low (21%), and its energies to free an H atom 0.48 eV too high (18%). Some of the measured barriers count from H₂ dissolved in the oxide, which could move that first error by 0.1 eV (6%) either way. Those are all in Si, SiGe, SiC or SiO₂, and no other material's, passivant's or step's energy was checked. In 162 cases drawn at random, a wider search from another seed found a top over 0.1 eV lower in r²SCAN for 11, by up to 1.05 eV (65% of its barrier). In 124 cases, VASP's r²SCAN barrier on the same structures differed by 0.01 eV on average (0.9%).", "notes": ["In HSE06 and r²SCAN the step between the relaxed ends differs from its name, as Ge120–O193 also breaks."], "conventions": "The reaction energy is the end's less the start's. Each is this route's own local minimum, with the reactants or the products side by side, and their lowest form can lie well under it. Atoms keep their numbers in the clean stack, but for added ones and the site's own H, which follow those, and z runs across the layers. Each near atom is given in one periodic image, so a bond may cross the cell's edge. An IAO charge is an atom's charge in our DFT code's intrinsic atomic orbitals.", "bonds_in_HSE06": {"broken": ["Ge2–Ge106", "Ge120–O193", "O193–H195"], "formed": ["Ge2–O193", "Ge106–H195"]}, "barrier_eV": {"HSE06": 1.85, "HISS": 1.99, "r²SCAN": 1.74, "r²SCAN+rVV10": 1.73, "RPBE": 1.59}, "reverse_barrier_eV": {"HSE06": 1.08, "HISS": 1.23, "r²SCAN": 1.0, "r²SCAN+rVV10": 0.98, "RPBE": 0.9}, "reaction_energy_eV": {"HSE06": 0.78, "HISS": 0.76, "r²SCAN": 0.74, "r²SCAN+rVV10": 0.75, "RPBE": 0.69}, "eV over the neutral site alone and H₂O in the gas": {"start": {"HSE06": 0.03, "HISS": 0.03, "r²SCAN": -0.23, "r²SCAN+rVV10": -0.46, "RPBE": 0.53}, "top": {"HSE06": 1.89, "HISS": 2.02, "r²SCAN": 1.51, "r²SCAN+rVV10": 1.27, "RPBE": 2.12}, "end": {"HSE06": 0.81, "HISS": 0.79, "r²SCAN": 0.51, "r²SCAN+rVV10": 0.29, "RPBE": 1.21}}, "agreement_of_the_functionals": {"spread_of_the_barrier": "0.40 eV, or 22% of HSE06's barrier", "all_give_the_reaction_energy_one_sign": true}, "paths": {"HSE06": {"distance_along_it_angstrom": [0.0, 1.57, 3.15, 4.7, 6.29, 8.65, 9.35], "uncorrected_energy_eV": [0.0, 0.15, 0.27, 1.0, 1.85, 0.81, 0.77], "lengths_angstrom": {"Ge2–Ge106": [2.58, 2.6, 2.62, 2.88, 3.58, 3.61, 3.59], "Ge2–O193": [3.15, 2.71, 2.56, 2.23, 1.92, 1.77, 1.77], "Ge106–H195": [2.74, 2.81, 2.77, 2.43, 1.82, 1.55, 1.55], "Ge120–O193": [2.1, 2.71, 3.74, 4.05, 4.14, 4.09, 4.15], "O193–H195": [0.99, 0.97, 0.97, 0.96, 1.15, 2.47, 2.51]}}, "r²SCAN": {"distance_along_it_angstrom": [0.0, 1.73, 3.26, 4.91, 6.58, 8.17, 10.12], "uncorrected_energy_eV": [0.0, 0.15, 0.24, 0.93, 1.73, 1.05, 0.73], "lengths_angstrom": {"Ge2–Ge106": [2.58, 2.6, 2.62, 2.88, 3.59, 3.72, 3.59], "Ge2–O193": [3.15, 2.69, 2.56, 2.26, 1.94, 1.81, 1.78], "Ge106–H195": [2.75, 2.94, 2.83, 2.58, 1.85, 1.53, 1.55], "Ge120–O193": [2.1, 2.8, 3.7, 4.01, 4.12, 4.16, 4.15], "O193–H195": [1.0, 0.97, 0.97, 0.97, 1.14, 2.29, 2.54]}}}, "hydrogen's_vibrations_in_r²SCAN": {"moving_atoms_with_all_others_held": ["H195"], "harmonic_modes_per_cm": {"start": [817, 1358, 2983], "top": [535, 1008, 1314], "end": [653, 786, 1996]}, "note": "The top's unstable mode needs atoms that are held here, so it isn't among these, and the top's zero-point term keeps a mode too many.", "zero_point_energy_to_add_eV": {"barrier": {"H": -0.143, "D": -0.101}, "reverse_barrier": {"H": -0.036, "D": -0.025}, "reaction_energy": {"H": -0.107, "D": -0.076}}}, "rates": {"about": "Estimates as (kT/h) exp(−barrier/kT), with any zero-point term above, and with no entropy or tunnelling. They are for atoms that already lie as at that end, so the supply of a reactant isn't in them. A barrier under 0.15 eV has none, nor has a path with no top between its ends, or an end that is held or that lies over a dip. The isotope ratio is from the harmonic partition functions of the modes above. An error of 0.1 eV is a factor of 18 at 125 °C, and of 6 at 400 °C.", "forward at 125 °C": {"log10_per_second": {"HSE06": -8.7, "HISS": -10.5, "r²SCAN": -7.3, "r²SCAN+rVV10": -7.2, "RPBE": -5.4}, "spread_in_decades": 5.1, "rate_over_that_with_D_for_every_moving_H": 3.0}, "forward at 400 °C": {"log10_per_second": {"HSE06": 0.4, "HISS": -0.7, "r²SCAN": 1.2, "r²SCAN+rVV10": 1.3, "RPBE": 2.3}, "spread_in_decades": 3.0, "rate_over_that_with_D_for_every_moving_H": 1.7}, "reverse at 125 °C": {"log10_per_second": {"HSE06": -0.3, "HISS": -2.2, "r²SCAN": 0.7, "r²SCAN+rVV10": 1.0, "RPBE": 2.0}, "spread_in_decades": 4.2, "rate_over_that_with_D_for_every_moving_H": 1.3}, "reverse at 400 °C": {"log10_per_second": {"HSE06": 5.3, "HISS": 4.2, "r²SCAN": 5.9, "r²SCAN+rVV10": 6.1, "RPBE": 6.7}, "spread_in_decades": 2.5, "rate_over_that_with_D_for_every_moving_H": 1.2}}, "electrons_in_HSE06": {"gap of Ge, eV": 0.67, "start": {"iao_charges": {"O193": -0.69, "H194": 0.4, "H195": 0.38, "Ge2": 0.47, "Ge106": 0.83}}, "top": {"iao_charges": {"O193": -0.67, "H194": 0.42, "H195": 0.21, "Ge2": 0.83, "Ge106": 0.62}, "localised orbitals over the valence edge of Ge": [{"eV": -0.66, "spin": "both", "filling": 1.0, "largest_shares": {"Ge97": 0.09, "Ge106": 0.09, "H195": 0.07, "O134": 0.04}}]}, "end": {"iao_charges": {"O193": -0.79, "H194": 0.39, "H195": -0.15, "Ge2": 0.9, "Ge106": 0.98}}}, "ends_in_HSE06": {"start": [{"atom": "O193", "bonds_angstrom": {"H194": 0.974, "H195": 0.992, "Ge120": 2.104}, "bond_angles_degrees": [106.9, 116.3, 117.0]}, {"atom": "H194", "bonds_angstrom": {"O193": 0.974}}, {"atom": "H195", "bonds_angstrom": {"O193": 0.992}}, {"atom": "Ge2", "bonds_angstrom": {"O175": 1.79, "Ge8": 2.453, "Ge125": 2.496, "Ge106": 2.579}, "bond_angles_degrees": [103.0, 103.1, 108.6, 110.7, 113.7, 117.7]}, {"atom": "Ge106", "bonds_angstrom": {"O153": 1.781, "O134": 1.803, "Ge97": 2.44, "Ge2": 2.579}, "bond_angles_degrees": [98.0, 105.6, 108.9, 109.4, 113.9, 120.7]}], "end": [{"atom": "O193", "bonds_angstrom": {"H194": 0.971, "Ge2": 1.769}, "bond_angles_degrees": [115.5]}, {"atom": "H194", "bonds_angstrom": {"O193": 0.971}}, {"atom": "H195", "bonds_angstrom": {"Ge106": 1.548}}, {"atom": "Ge2", "bonds_angstrom": {"O193": 1.769, "O175": 1.778, "Ge8": 2.451, "Ge125": 2.537}, "bond_angles_degrees": [93.8, 94.2, 107.9, 108.3, 117.1, 127.6]}, {"atom": "Ge106", "bonds_angstrom": {"H195": 1.548, "O153": 1.762, "O134": 1.775, "Ge97": 2.351}, "bond_angles_degrees": [99.4, 104.6, 105.8, 112.1, 115.0, 117.6]}]}, "near_atoms_in_HSE06_angstrom": {"start": {"H195": [-1.65, -1.22, 0.25], "O193": [-1.35, -2.15, 0.07], "H194": [-1.31, -2.6, 0.93], "Ge106": [-0.82, 1.23, -0.64], "Ge2": [0.66, -0.56, -1.76], "O134": [-1.86, 0.34, 0.52], "O135": [2.26, 1.6, 1.19], "O153": [-0.08, 2.63, 0.18], "O143": [-1.62, -0.78, 3.0], "Ge110": [1.58, 3.05, 0.49], "O175": [1.39, -1.72, -0.61], "Ge91": [-2.38, 0.55, 2.19], "O133": [3.95, -0.33, 0.02], "O180": [2.9, -0.72, 2.6], "Ge125": [2.2, 0.79, -3.19], "Ge8": [-0.77, -2.0, -3.14], "Ge97": [-2.23, 2.46, -2.2], "O152": [-3.69, -2.03, -1.18], "O183": [0.57, -2.37, 3.32], "O172": [2.46, 3.36, -0.98], "Ge130": [3.87, -1.45, 1.32], "O167": [-2.13, -4.55, -0.36], "O139": [-1.78, 2.1, 2.68], "Ge120": [-2.34, -3.15, -1.49], "Ge122": [1.96, -3.33, -0.26], "O186": [1.02, -4.23, 0.93], "Ge126": [-4.47, -0.57, -1.78], "O191": [-1.72, -3.73, 2.4], "Ge90": [-0.65, 3.78, -3.43], "Ge82": [0.77, 2.23, -4.65], "O157": [-3.4, 3.57, -1.43], "Ge3": [-0.43, -3.79, 3.6], "Ge107": [-2.35, -4.97, 1.32]}, "top, those over 0.1 Å from the start": {"H195": [0.0, 0.0, 0.0], "O193": [0.56, -1.0, 0.02], "H194": [-0.02, -1.71, 0.34], "Ge106": [-0.97, 1.51, -0.31], "Ge2": [0.95, -1.08, -1.86], "O134": [-2.44, 1.23, 0.67], "O135": [2.01, 1.6, 1.22], "O153": [-0.21, 3.07, 0.28], "O143": [-1.61, -0.46, 2.79], "Ge110": [1.48, 3.15, 0.57], "O175": [1.92, -2.53, -1.6], "Ge91": [-2.58, 0.91, 2.35], "O133": [3.75, -0.38, -0.03], "O180": [2.8, -0.73, 2.56], "Ge8": [-0.8, -2.15, -3.18], "O152": [-3.35, -1.85, -1.06], "O183": [0.34, -2.33, 3.23], "O172": [2.37, 3.33, -0.93], "O167": [-1.81, -3.98, -0.19], "O139": [-2.04, 2.42, 3.08], "Ge120": [-2.46, -3.25, -1.68], "Ge122": [2.34, -3.72, -0.4], "O186": [1.16, -4.3, 0.77], "O191": [-2.08, -3.66, 2.66], "Ge3": [-0.63, -3.76, 3.61], "Ge107": [-2.48, -4.67, 1.28]}, "end, those over 0.1 Å from the start": {"H195": [0.01, 1.01, -1.35], "O193": [0.58, -1.0, 0.05], "H194": [-0.29, -0.66, 0.31], "Ge106": [-1.04, 1.73, -0.47], "Ge2": [0.89, -1.03, -1.7], "O134": [-1.69, 0.47, 0.59], "O135": [2.1, 1.6, 1.21], "O153": [-0.17, 3.02, 0.35], "O143": [-1.63, -0.68, 3.05], "Ge110": [1.55, 3.14, 0.58], "O175": [1.91, -2.48, -1.61], "O133": [3.82, -0.36, 0.0], "Ge125": [2.13, 0.71, -3.08], "Ge97": [-2.45, 2.56, -2.17], "O152": [-3.41, -1.9, -1.02], "O172": [2.37, 3.33, -0.95], "O167": [-1.85, -4.1, -0.22], "O139": [-1.88, 2.24, 2.65], "Ge120": [-2.46, -3.26, -1.66], "Ge122": [2.25, -3.67, -0.37], "O186": [1.13, -4.34, 0.81], "Ge126": [-4.48, -0.66, -1.7], "O191": [-1.94, -3.71, 2.66], "Ge82": [0.73, 2.15, -4.59], "O157": [-3.6, 3.71, -1.49], "Ge3": [-0.51, -3.79, 3.66], "Ge107": [-2.4, -4.73, 1.32]}}, "other_routes_in_r²SCAN": ["Its top lies 0.08 eV under the given one's, and in it Ge2–O193 doesn't change as named."], "run_times": ["r²SCAN relaxation in our DFT code (192 atoms): 68 s on 16 vCPUs (AMD EPYC).", "r²SCAN single point with a search for lower states in our DFT code, 4 runs (192 to 195 atoms): 164 to 269 s each on 16 vCPUs (AMD EPYC, Intel Xeon).", "sketches of the reaction's routes from a model of springs: 5 s on 2 vCPUs (AMD EPYC).", "searches for saddles and their ends with a learned potential, and not DFT (195 atoms): 66 s on one shared H100.", "r²SCAN single point in our DFT code, 8 runs (195 atoms): 54 to 202 s each on 16 vCPUs (AMD EPYC, AMD EPYC 9755, Intel Xeon).", "r²SCAN relaxation of a reaction's end in our DFT code, 16 runs (195 atoms): 164 to 376 s each on 16 vCPUs (AMD EPYC, Intel Xeon, Intel Xeon 6975P-C).", "search of the reaction's routes with the learned potential PET-MAD (195 atoms): 951 s on 16 vCPUs (AMD EPYC).", "r²SCAN elastic band in our DFT code, 2 runs (195 atoms): 779 to 7,171 s each on 32 vCPUs (AMD EPYC, Intel Xeon).", "HSE06 relaxation in our DFT code (192 atoms): 273 s on 32 vCPUs (AMD EPYC).", "HSE06 single point with a search for lower states in our DFT code (192 atoms): 41 s on one H200.", "HSE06 relaxation of a reaction's end in our DFT code, 2 runs (195 atoms): 176 to 237 s each on 32 vCPUs (AMD EPYC).", "HSE06 elastic band in our DFT code (195 atoms): 4,729 s on 32 vCPUs (Intel Xeon).", "HSE06 single point with a search for lower states in our DFT code, 3 runs (195 atoms): 41 to 42 s each on one H100.", "HISS single point with a search for lower states in our DFT code, 3 runs (195 atoms): 55 to 102 s each on one H100.", "HISS single point with a search for lower states in our DFT code (192 atoms): 61 s on one H200.", "RPBE single point with a search for lower states in our DFT code, 4 runs (192 to 195 atoms): 103 to 232 s each on 16 vCPUs (AMD EPYC, Intel Xeon).", "r²SCAN+rVV10 single point with a search for lower states in our DFT code, 4 runs (192 to 195 atoms): 132 to 360 s each on 16 vCPUs (AMD EPYC, Intel Xeon).", "r²SCAN displacements of hydrogen in our DFT code, 3 runs (195 atoms): 220 to 561 s each on 16 vCPUs (AMD EPYC, Intel Xeon)."]}